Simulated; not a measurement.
{"formula": "Y4SiSbTe2", "space_group": "P2/m", "property": "orbital make-up of the electronic states", "method": {"name": "r²SCAN+rVV10, with Löwdin's projections of the states", "program": "our DFT code", "known_error": "In our tests on 61 crystals, our DFT code and VASP agreed within 0.05 eV on a centre and 1 point on a share nine times in ten, but another choice of orbitals often changes a share by 10 to 60% of itself, and typically moves a centre by 0.1 eV, or by 0.3 for an early metal's d and 0.7 for a metal's p."}, "notes": ["Our DFT code projects the states on free atoms' orbitals, made orthogonal by Löwdin's method, and our own script averages over energy, so counts and shares are approximate.", "A shell's centre is the mean energy of the middle 80% of its filled states, over all its element's atoms, and its marks are the means around their 10% and 90% points. Its count includes its share of the bonds, so a formally empty shell has one too.", "Energies are from the Fermi level, and states are counted down to −17 eV. A shell may have gaps between its marks, so its centre is a mean and needn't be a level. Weight in a distant band can pull a mark far out, and the centre too.", "Densities of states are of both spins, and are converged to about 5%, except beside narrow peaks and in dips. Those at the Fermi level are averaged over about 0.1 eV, so beside a steep edge they take in its tail.", "The rest of the states lies in shells that aren't named, such as most elements' outer s, or in no orbital, as between the atoms. Most metals' empty p shells aren't projected on, so their neighbours' counts and shares take in part of that weight.", "The d shell of Y is wide enough to take in part of the neighbours' states, so its weight in the filled states and at the Fermi level can be too high.", "These states are calculated without spin–orbit coupling, which would split Sb 5p and Te 5p."], "values": {"filled_shells": {"Y 4d": {"electrons_per_atom": 2.0, "centre_eV": -3.03, "lower_mark_eV": null, "upper_mark_eV": -0.9}, "Si 3p": {"electrons_per_atom": 3.3, "centre_eV": -1.9, "lower_mark_eV": -3.4, "upper_mark_eV": -1.3}, "Sb 5s": {"electrons_per_atom": 1.5, "centre_eV": -9.83, "lower_mark_eV": -10.0, "upper_mark_eV": -9.0}, "Sb 5p": {"electrons_per_atom": 3.9, "centre_eV": -2.86, "lower_mark_eV": -4.4, "upper_mark_eV": -1.8}, "Te 5s": {"electrons_per_atom": 1.6, "centre_eV": -12.35, "lower_mark_eV": -12.8, "upper_mark_eV": -11.7}, "Te 5p": {"electrons_per_atom": 4.6, "centre_eV": -4.0, "lower_mark_eV": -5.1, "upper_mark_eV": -2.6}}, "states_at_the_fermi_level_per_eV_per_atom": 0.26, "mean_states_per_eV_per_atom_in_ranges_from_the_fermi_level": {"−1.5 to 0 eV": 0.21, "−0.3 to 0 eV": 0.21, "0 to 0.3 eV": 0.37, "0 to 1.5 eV": 0.48}, "shares_at_the_fermi_level_percent": {"Y 4d": 82, "Te 5p": 6, "Si 3p": 4, "Sb 5p": 3, "the rest": 5}, "states_at_the_fermi_level_per_eV_per_atom_of_its_element": {"Y 4d": 0.43, "Si 3p": 0.078, "Sb 5s": 0.002, "Sb 5p": 0.066, "Te 5s": 0.002, "Te 5p": 0.059}}, "structure": {"cell": {"a": 7.467, "b": 4.283, "c": 7.507, "beta": 109.27}, "sites": [["Y", "2m", 0.2416, 0, 0.771], ["Y", "2n", 0.2291, 0.5, 0.2237], ["Si", "1a", 0, 0, 0], ["Sb", "1e", 0.5, 0.5, 0], ["Te", "1f", 0, 0.5, 0.5], ["Te", "1g", 0.5, 0, 0.5]], "relaxed_in": "r²SCAN+rVV10", "starting_structure": "a calculated one from the Alexandria database"}, "ground_state": {"method": "r²SCAN+rVV10", "program": "our DFT code", "energy_above_hull_meV_per_atom": 11, "magnetic_order": "none"}, "notes_on_the_results": {"notes": ["Part of Y 4d lies far down, among the s bands, which pull its lower mark down to −8.0 eV, so that isn't given as a value.", "Within 1.5 eV of the Fermi level the density of states, per eV and atom and averaged over about 0.1 eV, is highest (0.80) at the lower end of that range. Within 1.5 eV of the Fermi level it is lowest (0.072) at −0.80 eV."]}, "run_times": {"this_property": ["Our DFT code, r²SCAN+rVV10 single point with density of states (8 atoms, 200 k-points, 1,500-point k-mesh for the density of states): 37 s on 16 vCPUs (AMD EPYC)."]}}